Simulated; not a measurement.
{"formula": "Cd2SnGeP4", "space_group": "I-4", "property": "surface energy and band edges", "of": {"face": "(0 0 1)", "terminations": ["2 P, with CdGe at 1.34 Å beneath it as cut", "CdSn, with 2 P at 1.47 Å beneath it as cut"]}, "method": {"name": "r²SCAN on a slab", "program": "dft"}, "notes": ["The cut breaks 5.9 Cd–P (2.56 Å) and 5.9 Sn–P (2.52 Å) bonds per nm², for the two new faces together.", "The slab's two sides differ, so its energy and stress are their means, and any pair of numbers is in the order of the terminations.", "The slab is bare and stoichiometric. A learned potential (PET-OMat) chose its cut.", "The values leave out spin–orbit coupling."], "caution": "Some of these results are doubtful; see the notes after them.", "structure": {"cell": {"a": 5.845, "c": 11.227}, "sites": [["Cd", "2a", 0, 0, 0], ["Cd", "2c", 0, 0.5, 0.25], ["Sn", "2b", 0, 0, 0.5], ["Ge", "2d", 0, 0.5, 0.75], ["P", "8g", 0.2293, 0.2649, 0.6309]], "relaxed_in": "r²SCAN", "starting_structure": "a calculated one from the Open Quantum Materials Database", "slab": {"atoms": 32, "thickness_A": 22.5, "surface_cell": {"a": 5.84, "b": 5.84, "gamma": 90.0}}}, "values": {"mean_surface_energy_J_per_m2": null, "ionisation_energy_eV": null, "electron_affinity_eV": null}, "ground_state": {"method": "r²SCAN", "program": "dft", "energy_above_hull_meV_per_atom": 4, "magnetic_order": "none"}, "notes_on_the_results": {"notes": ["As cut, the slab has an electric field inside, from a polar cut or from charge that passes between its sides, and it wasn't relaxed. Another termination of this face needn't have one. Such a field tilts a slab's levels, and makes its energy depend on its thickness. So its figures are unreliable, and none is given as a value.", "The remaining notes are on the crystal's structure and ground state.", "At its size, the gap in r²SCAN is typically 20 to 40% too narrow, by our tests, and can be under half the real one."], "on_the_method": {"known_error": "None applies, since it gives no value."}}, "run_times": {"this_property": ["The learned potential PET-OMat, first guess at the structure, which DFT may not use (8 atoms): 8 s on 4 vCPUs (Intel Xeon).", "The learned potential PET-OMat, screening and relaxations of candidate slabs, 3 runs (at most 128 atoms): from 49 s (1 face) to 3.4 min (14 faces) on 16 vCPUs, summing to 5.4 min.", "r²SCAN single point, 26 runs: from 18 s (16 atoms, 105 k-points) to 5.4 min (64 atoms, 50 k-points, cell with vacuum) on 16 vCPUs, summing to 40 min.", "r²SCAN single point, 8 runs: from 12 s (8 atoms, 54 k-points) to 42 s (24 atoms, 9 k-points, cell with vacuum) on 4 vCPUs (AMD EPYC), summing to 3.0 min.", "r²SCAN relaxation in a fixed cell, 9 runs (cell with vacuum): from 28 s (24 atoms, 9 k-points, 5 steps) to 4.7 min (64 atoms, 21 k-points, 7 steps) on 16 vCPUs (AMD EPYC), summing to 17 min.", "r²SCAN single point with band energies, 3 runs (cell with vacuum): from 58 s (40 atoms, 9 k-points, bands at 20 k-points) to 2.9 min (64 atoms, 15 k-points, bands at 17 k-points) on 16 vCPUs (AMD EPYC), summing to 6.5 min.", "r²SCAN single point with band energies, 2 runs (8 atoms, bands at 1 k-point): 7 s (75 k-points) and 10 s (4×4×4 k-mesh) on 4 vCPUs (AMD EPYC).", "HSE06 single point with band energies (8 atoms, 75 k-points, bands at 3 k-points): 29 s on 16 vCPUs (Intel Xeon).", "HSE06 single point, 3 runs (cell with vacuum): from 3.4 min (24 atoms, 4 k-points) to 55 min (48 atoms, 6 k-points) on 16 vCPUs (AMD EPYC), summing to 1.9 h.", "HSE06 single point, unfinished (48 atoms, 8 k-points, cell with vacuum): 5.0 h on 16 vCPUs (AMD EPYC).", "Together these used 129 vCPU-hours.", "These runs were for 6 cuts of its faces together."]}}